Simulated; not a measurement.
{"formula": "CaCu4Sb2", "space_group": "R-3m", "property": "optical response and colour of a metal", "method": {"name": "r²SCAN", "program": "dft", "known_error": "In our tests on 21 metals, its reflectance near 633 nm missed the measured one by 4 percentage points in the median, but by 19 to 28 in copper, TiN and AuAl₂, and in an earlier test by 38 in VN."}, "notes": ["The spectrum is that of independent particles, without local fields or spin–orbit coupling. The free electrons' damping isn't calculated, but taken as 0.1 eV. The transitions between bands are smeared by 0.1 eV, and their lifetimes, which would smooth peaks and dips, are left out.", "A reflectance is a flat surface's at normal incidence, and the colour is that of its mirror reflection in daylight. They and ε are means over polarisations. The film is free-standing and has that mean ε, and the sunlight is AM1.5G. The sphere is far smaller than the wavelength, and a value for a range is a mean over photon energy. The dip is the lowest clear local minimum from 390 to 750 nm, and its place is only rough.", "r²SCAN puts the filled d bands of Cu too high, so any transitions from them begin too low, in a true metal by some tenths of an eV.", "The lowest plasmon is taken as the first energy at which ε₁ rises through zero with an ε₂ under 2, or under 5 if that zero is sharp. The strongest peak of energy loss can lie far higher. Over 8 eV ε₁ often grazes zero, so the plasmon can be many eV wide, and another zero could have counted. Its energy hasn't been tested against measurement."], "caution": "The crystal's structure or ground state is in some doubt; see the notes after the results.", "values": {"unscreened_plasma_energy_of_free_electrons_eV": 3.71, "least_unscreened_plasma_energy_over_polarisations_eV": 3.44, "polarisation_of_plasmon_and_onset": "across c", "lowest_plasmon_eV": 13.83, "interband_onset_eV": null, "reflectance_percent": {"450 nm": 46, "550 nm": 49, "633 nm": 48, "650 nm": 48}, "permittivity_at_633_nm": {"ε1": 11, "ε2": 19}, "dip_in_reflectance": {"wavelength_nm": 470, "reflectance_percent": 45}, "interband_ε2": {"0.5 eV": 12, "0.75 eV": 7.7, "1 eV": 7.8, "1.25 eV": 6.9, "1.5 eV": 10, "2 eV": 20, "3 eV": 15, "5 eV": 7.9}, "colour_CIELAB": {"L*": 75, "a*": 0, "b*": 3, "C*": 3}, "sunlight_absorbed_by_an_opaque_piece_percent": 54, "daylight_through_a_10_nm_film_percent": 24, "width_of_hyperbolic_range_eV": 0.0, "absorption_of_a_small_sphere_in_water_um2_per_um3": {"400 to 700 nm": 12, "700 to 1350 nm": 5.3}, "mean_interband_ε2_from_800_to_2500_nm": 8.1}, "structure": {"cell": {"a": 4.305, "c": 23.971}, "sites": [["Ca", "3a", 0, 0, 0], ["Cu", "6c", 0, 0, 0.1416], ["Cu", "6c", 0, 0, 0.4463], ["Sb", "6c", 0, 0, 0.2515]], "relaxed_in": "r²SCAN", "starting_structure": "a calculated one from the Alexandria database"}, "ground_state": {"method": "r²SCAN", "program": "dft", "energy_above_hull_meV_per_atom": 58, "magnetic_order": "none"}, "notes_on_the_results": {"notes": ["The free electrons' plasma energy is 3.71 eV (3.8 across c and 3.4 along c). The plasmon is given for light polarised across c, where the crystal conducts best. That polarisation's ε₁ first rises through zero at 1.02 eV, but with an ε₂ of 10 that is too damped to count as a plasmon. The lowest zero that is sharp, or has little loss, is the plasmon at 13.83 eV.", "Up to 8 eV, the mean ε₂ of the transitions between bands has a local peak of 20 at 2.1 eV. For light polarised across c, the ε₂ of the transitions between bands is already over 1 at 0.3 eV, the lowest energy that is looked at, so no onset is given. A clear window, in which it stays under 1 just above the plasmon, is looked for only where the plasmon lies under 5 eV.", "Between 0.5 and 5 eV, a small sphere of it in water absorbs with its most prominent peak at 0.78 eV, where its cross-section for each volume is 8.0 μm² per μm³ and ε is −1.7 + 5.6i for the polarisation that absorbs most. By 5 eV that cross-section has risen further, to 63. The sphere's plasmon needs ε₁ near −3.5 and a small ε₂.", "From 2.98 eV to 3.76 eV, ε₁ is negative for one polarisation and positive for another, and that is the widest of several such stretches. But to count as hyperbolic it has to be larger in size than ε₂ in both, and no such range is 0.05 eV wide. Within that stretch it comes nearest at 3.66 eV, where ε is −1.6 + 13i across c and 2.0 + 15i along c.", "The remaining notes are on the crystal's structure and ground state.", "Learned potentials relaxed some other structures of this formula and put them higher, and DFT didn't calculate them, so one may still be lower."]}, "run_times": {"this_property": ["r²SCAN single point with independent-particle optics (7 atoms, 500 k-points, 102 bands, k·p interpolation between the k-points): 70 s on 4 vCPUs (AMD EPYC)."]}}